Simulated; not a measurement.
{"formula": "Ca4NF5", "space_group": "Immm", "property": "refractive index and optical absorption", "method": {"name": "r²SCAN by independent particles, moved to HSE06's gap, without excitons, local fields, phonons or spin–orbit coupling", "program": "dft", "known_error": "In our tests on 54 crystals with direct gaps over 1.2 eV, it missed the refractive index measured below the gap by 3% on average, while Abbe numbers were about a quarter too high, and absorption near the edge was often only half the measured."}, "notes": ["The onsets share the error of HSE06's gap. In our tests on 150 semiconductors to which it gave 1 to 4 eV, HSE06 missed the measured gap by 0.3 eV on average, and was up to about 1 eV too narrow in ionic ones.", "The remaining notes are on the crystal's structure and ground state.", "The gap of a halide in r²SCAN is typically 25 to 35% too narrow, by our tests."], "values": {"refractive_index_at_long_wavelengths": 1.68, "electronic_permittivity": 2.82, "refractive_index_at_589_nm": 1.71, "refractive_index_at_589_nm_by_polarisation": {"along a": 1.73, "along b": 1.69, "along c": 1.72}, "birefringence_at_long_wavelengths": 0.031, "birefringence_at_589_nm": 0.04, "abbe_number": 25, "onset_of_direct_absorption_at_1_per_μm_eV": 3.65, "onset_above_band_gap_eV": 0.09, "onset_of_direct_absorption_at_10_per_μm_eV": 4.83, "direct_absorption_at_589_nm_per_μm": 0, "efficiency_of_an_ideal_solar_cell_0.5_μm_thick_by_direct_absorption_percent": 0.7}, "structure": {"cell": {"a": 3.558, "b": 6.419, "c": 13.061}, "sites": [["Ca", "4g", 0, 0.254, 0], ["Ca", "4i", 0, 0, 0.3105], ["N", "2c", 0.5, 0.5, 0], ["F", "2b", 0, 0.5, 0.5], ["F", "8l", 0, 0.2644, 0.175]], "relaxed_in": "r²SCAN", "starting_structure": "a calculated one from the Alexandria database"}, "ground_state": {"method": "r²SCAN", "program": "dft", "energy_above_hull_meV_per_atom": 39, "magnetic_order": "none"}, "notes_on_the_results": {"notes": ["Every transition is moved up by 0.79 eV, which makes the least direct gap 3.57 eV, as in HSE06. That is also its band gap.", "The transition across r²SCAN's least direct gap, at Γ, is weak: its Kane energy 2|p|²/m is 0.66 eV, as a mean over polarisations (2.0 along a, 0.00 along b and 0.00 along c). No transition at that point up to 3.0 eV higher has a mean Kane energy of 1 eV.", "Some polarisation reaches 1 per μm at 3.58 eV, and at 4.17 eV all of them do, a spread of 0.60 eV. By axis, it is first reached at 3.58 eV along a, 4.10 eV along b and 4.17 eV along c.", "Up to 11 eV, the mean ε₂, smoothed, has peaks of 2.4 at 5.3 eV, 1.8 at 5.8 eV, 2.5 at 8.2 eV and 2.4 at 9.4 eV."]}, "run_times": {"this_property": ["HSE06 single point with band energies (10 atoms, 80 k-points, bands at 3 k-points): 17 s on 16 vCPUs (AMD EPYC).", "r²SCAN single point with independent-particle optics, 2 runs (10 atoms, 135 k-points): 10 s (1 k-point for the optics, 37 empty bands) and 1.8 min (52 empty bands) on 4 vCPUs (AMD EPYC).", "Together these used 13 vCPU-minutes."]}}